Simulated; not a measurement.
{"formula": "Sc5O7", "space_group": "C2/m", "property": "relaxed structure and formation energy", "method": {"name": "r²SCAN", "program": "dft", "known_error": "On oxides and halides in our tests, it missed measured formation enthalpies by 0.07 eV per atom and volumes by 1% on average. Its competing phases and elements may have used any of our builds. Put on one zero, their energies agreed within 0.13 meV per atom in nine of ten, but about one magnetic run in fifty ended in another state."}, "notes": ["A learned potential took the relaxation's first steps, and DFT finished it. No distortion of lower symmetry was looked for, except any that an order of spins or orbitals brings, so the crystal may be unstable against one.", "The hull is built from a list of measured and predicted phases of these elements, in the same method. Most of those were relaxed by a learned potential and then loosely by DFT, which in a few left the potential's cell as it was.", "In our tests the cohesive energies of 22 transition metals missed by 0.4 eV per atom on average, and a compound carries its elements' errors in proportion.", "The states at the Fermi level are averaged over about 0.1 eV.", "A label such as Sc1 counts that element's sites, in the structure's order.", "The formation energy is relative to hcp Sc (ferromagnetic in r²SCAN, unlike the real metal; the moments lower that metal by about 40 meV per Sc atom) and O₂ molecules.", "Our list of phases has no other structure of this formula, so none was compared."], "values": {"formation_energy_eV_per_atom": -3.693, "energy_above_hull_meV_per_atom": 57, "cohesive_energy_eV_per_atom": 7.03, "band_gap_eV": 0.0, "states_at_fermi_level_per_eV_per_atom": 0.12, "unenhanced_sommerfeld_coefficient_mJ_per_K2_per_mol_of_atoms": 0.28, "density_g_per_cm3": 4.27, "volume_Å3_per_atom": 10.93, "magnetic_order": "none", "dimensions_of_bonding": 3, "is_polar": false, "nearest_neighbours_Å": {"Sc–O": 2.06}, "neighbours": {"Sc1 and Sc2": "6 O at 2.06 to 2.19 Å [ScO₆ octahedron, angles 83 to 98°]", "Sc3": "7 O at 2.12 to 2.34 Å [1 more O at 2.97 Å]", "O1 and O2": "4 Sc at 2.06 to 2.12 Å", "O3 and O4": "5 Sc at 2.14 to 2.34 Å"}, "shortest_distances_of_other_pairs_Å": {"Sc–Sc": 2.97}, "lowest_mixture_of_other_formulas": [{"formula": "Sc2O3", "space_group": "Ia-3", "share_of_atoms": 0.972, "formation_energy_eV_per_atom": -3.857, "structure_is_from": "the Materials Project"}, {"formula": "Sc", "share_of_atoms": 0.028}], "energy_above_that_mixture_meV_per_atom": 57}, "structure": {"cell": {"a": 10.108, "b": 3, "c": 8.972, "beta": 105.46}, "sites": [["Sc", "2a", 0, 0, 0], ["Sc", "4i", 0.109, 0, 0.4169], ["Sc", "4i", 0.3025, 0, 0.189], ["O", "2d", 0, 0.5, 0.5], ["O", "4i", 0.0447, 0, 0.7872], ["O", "4i", 0.2604, 0, 0.6422], ["O", "4i", 0.3428, 0, 0.9473]], "relaxed_in": "r²SCAN", "before_relaxation": {"source": "a calculated one from the Alexandria database", "space_group": "C2/m", "cell": {"a": 10.187, "b": 3.021, "c": 9.054, "beta": 105.41}, "sites": [["Sc", "2a", 0, 0, 0], ["Sc", "4i", 0.1087, 0, 0.4166], ["Sc", "4i", 0.3023, 0, 0.1892], ["O", "2d", 0, 0.5, 0.5], ["O", "4i", 0.0448, 0, 0.7874], ["O", "4i", 0.2607, 0, 0.6423], ["O", "4i", 0.3429, 0, 0.9469]]}}, "notes_on_the_results": {"notes": ["Through its 6 O, Sc1 shares edges with 8 Sc, and corners with 6 Sc (Sc–O–Sc 121 to 159°). Through its 6 O, Sc2 shares edges with 6 Sc, and corners with 9 Sc (Sc–O–Sc 111 to 180°). Through its 7 O, Sc3 shares faces with 2 Sc, edges with 6 Sc, and corners with 8 Sc.", "No lower state came from starting with parallel spins."]}, "run_times": {"relaxation_and_ground_state": ["The learned potential PET-MAD, first guess at the structure, which DFT may not use (12 atoms): 14 s on 4 vCPUs (AMD EPYC).", "r²SCAN single point, 5 runs (12 atoms): from 7 s (150 k-points, light settings) to 30 s (750 k-points) on 4 vCPUs, summing to 71 s.", "r²SCAN relaxation (12 atoms, 320 k-points, 5 steps): 9 s on 16 vCPUs (AMD EPYC).", "r²SCAN single point with band energies (12 atoms, 400 k-points, bands at 482 k-points): 3 s on one H100 GPU.", "Together these used 8.1 vCPU-minutes and 3 s of an H100."]}}